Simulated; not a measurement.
{"formula": "Ce2Rh3Be", "space_group": "R-3m", "property": "plasma frequency and Fermi velocity", "method": {"name": "r²SCAN", "program": "The DFT code and BoltzTraP2 26.3.1", "known_error": "In our tests on 28 metals, its plasma frequencies missed the measured ones by 13% in the median and were mostly too high, most of all in the magnets Fe and FeSn, at 1.7 and 2.6 times the measured."}, "notes": ["BoltzTraP2 interpolated the bands from 231 irreducible k-points. The sums over the Fermi surface are at 300 K, without spin–orbit coupling. The plasma frequency is Drude's, unscreened. All electrons are taken to have one mean free path λ, which isn't calculated. Correlations that make electrons heavier are left out.", "These are the figures of the magnetic order that is given, and can change much with that order.", "Where Ce's 4f states lie at the Fermi level, their correlation can make the real velocity and plasma frequency far lower.", "The remaining notes are on the crystal's structure and ground state.", "r²SCAN leaves the 4f electron of trivalent Ce at the Fermi level, which can make an insulator a metal. A partly filled 4f shell has several states in r²SCAN, and a calculation can end in one that is up to 0.1 eV per atom above the lowest.", "r²SCAN can give a metal moments that are too large, or that the real one lacks, and can choose the wrong order."], "caution": "The crystal's structure or ground state is in some doubt; see the notes after the results.", "values": {"plasma_frequency_eV": 2.96, "rms_fermi_velocity_1e5_m_per_s": 2.8, "resistivity_times_mean_free_path_1e-16_ohm_m2": 18.0, "lowest_plasma_frequency_eV": 2.59, "highest_plasma_frequency_eV": 3.58, "resistivity_times_mean_free_path_along_best_axis_1e-16_ohm_m2": 12.7, "resistivity_times_mean_free_path_along_worst_axis_1e-16_ohm_m2": 22.8, "spin_polarisation_of_current_percent": -22}, "structure": {"cell": {"a": 5.607, "c": 11.174}, "sites": [["Ce", "6c", 0, 0, 0.3685], ["Rh", "9d", 0.5, 0, 0.5], ["Be", "3a", 0, 0, 0]], "relaxed_in": "r²SCAN", "starting_structure": "a calculated one from the Alexandria database"}, "ground_state": {"method": "r²SCAN", "program": "dft", "energy_above_hull_meV_per_atom": 0, "magnetic_order": "ferromagnetic", "kind_of_order_is_decided_in_this_method": false}, "notes_on_the_results": {"notes": ["The plasma frequency is 2.59 eV in the ab plane and 3.58 along c, with a root mean square of 2.96.", "The resistivity times λ is 22.8 × 10⁻¹⁶ Ω m² in the ab plane and 12.7 along c, with a harmonic mean of 18.0.", "The mean plasma frequency is 1.85 eV for the majority spin and 2.31 eV for the minority spin, which add in squares. In these sums the two spins have 0.50 and 0.22 states per eV and atom, with root-mean-square velocities of 2.11 and 3.92 × 10⁵ m/s. With one relaxation time, the current's spin polarisation is 22%, in favour of the minority spin.", "The remaining notes are on the crystal's structure and ground state.", "The magnetic order is undecided, since the lowest states are too close to rank with confidence."]}, "run_times": {"this_property": ["r²SCAN single point with band energies, 3 runs (6 atoms, 1,568 k-points, spin-polarised): from 16 s (bands at 116 k-points) to 34 s (bands at 320 k-points) on 16 vCPUs (Intel Xeon), summing to 70 s.", "BoltzTraP2, band interpolation and Boltzmann transport, 2 runs (6 atoms): 6 s (15 bands, 231 irreducible k-points) and 8 s (14 bands, 116 irreducible k-points) on 4 vCPUs (Intel Xeon).", "Together these used 20 vCPU-minutes."]}}